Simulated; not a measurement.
{"title": "A matched pair for the selective deposition of TaN: TaCl₅, with aniline as the inhibitor, on Ru(0001) and on SiO₂", "precursor": "TaCl₅ [tantalum pentachloride]", "inhibitor": "aniline", "co-reactant": "NH₃ [ammonia]", "series": ["Selective deposition: TaCl₅ [tantalum pentachloride], after aniline, on two surfaces. The first is each member in turn, and the second is amorphous SiO₂ with 4.1 OH per nm²", "Selective deposition: each precursor, after aniline, on two surfaces. The first is bare Ru(0001), and the second is amorphous SiO₂ with 4.1 OH per nm²"], "method": "Plane-wave PAW DFT, on periodic slabs. Learned potentials quenched any glass and proposed the poses and paths, and r²SCAN+rVV10 refined the lowest, so it gives the structures, bond lengths and charges. The other functionals' energies are single points on those structures, with hybrids only where the slab has a gap. A lower pose or path may exist, and only a few sorts of first reaction were searched. On a layer those were up to three sorts at what is left of the surface, and one attack on the inhibitor.", "known_errors": "Such calculations failed our test of whether they predict a measured selectivity. A kinetic rule, which we fixed beforehand, turned their energies into a call of growth on one surface, on the other, or with no selectivity. It was right for 22 of 50 published cases (44%), where always saying “no selectivity” is right for 25. Of the 25 selective cases it got 6 and had 3 backwards, and it called 9 of the other 25 selective. Where all the functionals agreed it was right for 19 of 38. On 24 further cases it got 11, as does that same guess. This tests the slabs, the energies and that rule together, and says nothing of any one energy's accuracy. The simpler comparisons of rates that are given here weren't tested themselves, and neither they nor the methods' agreement should be read as a forecast of whether or where a film grows. Each surface is one small, ideal patch, which is taken to stay as it is. A rate is that of the most reactive site that was found, however scarce, so a face with few such sites can seem as reactive as one with many. Steps, grain boundaries, dirt, later reactions, the precursor's decomposition in the gas and the growth of nuclei are left out, so a ratio of first steps' rates isn't a film's selectivity. This method's transition states missed our check against measurements: r²SCAN+rVV10 put 18 of 19, mostly of small molecules on silicon and metals, lower against the gas than experiments do, and was off by 0.38 eV on average (76% of their mean size, or 3.7 decades in a rate at 250 °C), and rev-vdW-DF2 by 0.30 eV (59%). A second check judged r²SCAN+rVV10's mean errors by pass marks that we fixed beforehand. Its measurements are mostly of small molecules, and its desorptions mostly of weakly bound ones, near 200 K. The 55 free-energy barriers to desorption from metals were 22% off, mostly too high, which passes, but is no better than guessing one value for all (rev-vdW-DF2 was 30% off, mostly too low, and misses). Without Au and Ag r²SCAN+rVV10's error is 32%, which would miss. The 31 on bare oxides and graphite were 18% off, which passes (rev-vdW-DF2 was 29% off, and misses). The 20 prefactors of desorption were 1.5 decades off, mostly too high, which only just passes, but is no better than guessing one value for all. The 16 free-energy barriers to a first reaction on metals were 26% off, mostly too low, which misses (rev-vdW-DF2 was 26% off, mostly too low, and misses). The 14 free-energy barriers to a layer's decomposition on metals were 51% off, mostly too high, which misses, and is no better than guessing one value for all (rev-vdW-DF2 was 50% off, and misses). The worst was four times too high, in a perfect layer that left its fragments no free site, and 3 more layers gave no value. The 10 chances that a precursor reacts at a collision were 4.2 decades off, too high in 8, which misses, and is no better than guessing one value for all (rev-vdW-DF2 was 4.0 decades off, too high in 8, and misses). About half of those references are our estimates from the dose that saturates a face, whereas the calculation is for its best site. The 12 chances that H₂ or CH₄ reacts at a collision with a metal were 1.6 decades off, too high in 12, which passes (rev-vdW-DF2 was 1.0 decades off, too high in 10, and passes). The 43 full layers' densities were 27% off, which misses. On metals the outcome was right for 42 of 43 molecules that react on heating, and 18 of 27 that leave whole, which misses. Another 5 of its slowest cases hadn't ended. No rate was checked for a precursor of Mo, Ru or Hf, on a native oxide, or for any precursor on a layer. The SiO₂ slab isn't in its lowest form. The values here count from the slab as it was prepared, unless they say otherwise.", "definitions": "Energies are electronic ones, in eV, with no zero-point term. A binding energy, a top and a reaction energy count from the surface and the molecule apart, and are negative where they lie lower. A reaction's top is its highest saddle, or what stands in for one, and its products may lie higher still. Its barrier is that top above the whole molecule's bound state, as it's given. No barrier was searched between that state and the gas or a path's start, so the desorption barrier is taken as the binding's size. A reaction's values are those of the site where its path was followed, and its product may lie lower at another. A table of the fastest reaction's rates takes each method's own fastest at each temperature. But on a layer each reaction's way in from the gas was followed too, and gives the top where it's the harder step. A layer's loss counts from the intact layer, with any co-reactant apart. It's that of one of the better-held molecules, so a weaker one may go sooner, and the last ones later. A method that has no value for it is given r²SCAN+rVV10's in the fates. Those and the uptakes are a freshly dosed layer's, before any co-reactant. A star marks what is bound to the surface, and ·H a molecule or ligand that has taken up a hydrogen.", "rates": {"about": "Rates are by transition-state theory, from each named method's energies on r²SCAN+rVV10's structures, with a value for each temperature. The spread is the range of the methods' logarithms. rev-vdW-DF2 and optB88-vdW are close kin, so their agreement shows little. Gases are ideal, with their translation, rigid rotation, symmetry number and spin. Calculated vibrations are r²SCAN+rVV10's harmonic ones, of the whole molecule and of the surface's light atoms that it engages. A small imaginary one counts as real, and any under 50 cm⁻¹ is raised to that. Vibrations from the clean face are r²SCAN+rVV10's harmonic ones for the same sort of state without the inhibitor, so they leave out any entropy that crowding takes. Estimated vibrations come from a rule of ours, which turns a gas's rigid motions into soft vibrations and is fitted to calculated ones, so their prefactors are only typical ones. On 919 calculated states, most of them outside that fit, it misses the free energy's thermal part by 12% on average (about 13-fold in a rate at 280 °C), and by far more with bulky ligands, so it's shifted to match a like calculated state where there is one. Every site is taken to cover 0.2 nm², to match the calculated one, to ignore its neighbours and to trap each molecule that strikes it while it's empty. Desorption follows from that by detailed balance. “At once” marks a constant over kT/h, about 10¹³ s⁻¹, where this theory fails and no spread is given. A reaction's rate is how fast an unreacted site is converted for good, if that were its only reaction. A product can fall back until its by-product leaves, or until a further step uses it up, which is assumed to take a second. Only the time that a site spends unreacted is counted, so a rate can exceed that step's. A layer's group that leaves as a molecule counts as lost only once it's in the gas. An H atom that splits off an arriving molecule on a metal is assumed not to return. The rate includes the wait for a molecule, so it can't exceed the collisions, and methods that all reach that limit may still differ on the barrier. Tunnelling, other conformers and a weakly bound molecule's free gliding are left out, so the spread isn't the whole error. These are single steps on an ideal face, and not rates of growth.", "celsius": [250, 400, 550], "pressures_Pa": {"precursor": 10, "inhibitor": 100, "co-reactant": 100}}, "surfaces": {"Ru(0001)": {"is": "bare Ru(0001)", "work_function_eV": {"r²SCAN+rVV10": 5.15}}, "SiO₂": {"is": "amorphous SiO₂ with 4.1 OH per nm²", "note": "This is one patch of 1.5 nm² of one glass, whose sites differ from each other and from other patches'. It has strained small rings, and hollows about 5 Å deep.", "slab's_band_edges_from_the_vacuum_eV": {"r²SCAN+rVV10": {"highest_filled": -8.15, "lowest_empty": -1.93}, "HSE06-D3(BJ)": {"highest_filled": -9.09, "lowest_empty": -1.75}}}}, "precursor_on_the_clean_surfaces": {"Ru(0001)": {"cell": "1.01 nm², 64 atoms before the gas, 3×3 k-points and 510 eV", "whole_molecule": {"held_by": "3 bonds between its Ta and the face's Ru and 6 bonds between its Cl and the face's Ru", "shortest_distances_Å": {"its Ta to the face's Ru": 2.49, "its Cl to the face's Ru": 2.43}, "its_most_stretched_bond": "Ta–Cl, by 15%", "bader_charge_of_the_bound_molecule_e": -0.68, "binding_energy_eV": {"r²SCAN+rVV10": -4.08, "rev-vdW-DF2": -3.48, "optB88-vdW": -3.35, "spread": "0.73 eV (18%)"}, "vibrations": "calculated", "desorption": {"log10_prefactor_per_second_at_400_C": 17.4, "log10_rate_constant_per_second": {"r²SCAN+rVV10": [-20.6, -12.1, -6.8], "rev-vdW-DF2": [-14.8, -7.6, -3.1], "optB88-vdW": [-13.6, -6.6, -2.3], "spread": [7.0, 5.5, 4.5]}}}, "fastest_reaction_by_r²SCAN+rVV10_at_400_C": {"equation": "TaCl₅ → TaCl₄* + Cl*", "doubts": ["Some of these results are doubtful; see the notes after them."], "sort": "scission of its Ta–Cl bond", "lengths_at_its_top_Å": {"Ta–Cl, parting": 3.09}, "bader_charge_of_the_gas's_atoms_at_its_end_e": -0.76, "reaction_energy_eV": {"r²SCAN+rVV10": -4.8, "rev-vdW-DF2": -4.12, "optB88-vdW": -4.01, "spread": "0.79 eV (16%)"}, "vibrations": "calculated", "log10_prefactor_per_second_at_400_C": 12.6, "notes_on_the_results": {"doubts": ["Its reaction energy is that of a lower form of the product, to which no way was calculated."]}}, "log10_rate_of_the_fastest_reaction_per_site_per_second": {"r²SCAN+rVV10": [4.1, 4.0, 3.8], "rev-vdW-DF2": [4.1, 4.0, 3.6], "optB88-vdW": [4.1, 4.0, 3.7], "spread": [0.0, 0.0, 0.2]}}, "SiO₂": {"cell": "1.45 nm², 101 atoms before the gas, 1×1 k-points and 540 eV", "whole_molecule": {"held_by": "1 bond between its Ta and the face's O and 1 hydrogen bond between its Cl and the face's H", "shortest_distances_Å": {"its Ta to the face's O": 2.24, "its Cl to the face's H": 2.37}, "its_most_stretched_bond": "Ta–Cl, by 4%", "bader_charge_of_the_bound_molecule_e": -0.05, "binding_energy_eV": {"r²SCAN+rVV10": -1.22, "rev-vdW-DF2": -1.0, "optB88-vdW": -1.18, "HSE06-D3(BJ)": -1.23, "ωB97M-V": -1.25, "spread": "0.25 eV (20%)"}, "vibrations": "calculated", "desorption": {"log10_prefactor_per_second_at_400_C": 17.4, "log10_rate_constant_per_second": {"r²SCAN+rVV10": [6.8, 9.2, 10.6], "rev-vdW-DF2": [8.9, 10.8, 12.0], "optB88-vdW": [7.2, 9.5, 10.9], "HSE06-D3(BJ)": [6.7, 9.1, 10.6], "ωB97M-V": [6.5, 9.0, 10.5], "spread": [2.4, 1.8, 1.5]}}}, "fastest_reaction_by_r²SCAN+rVV10_at_400_C": {"equation": "O–H* + TaCl₅ → O–TaCl₄* + HCl", "doubts": ["Some of these results are doubtful; see the notes after them."], "sort": "exchange of its Cl with the face's O–H", "lengths_at_its_top_Å": {"O–H, parting": 2.29, "H–Cl, forming": 1.29, "Ta–O, forming": 1.92}, "reaction_energy_with_the_by_product_in_the_gas_eV": {"r²SCAN+rVV10": -0.92, "rev-vdW-DF2": -0.73, "optB88-vdW": -0.89, "HSE06-D3(BJ)": -0.94, "ωB97M-V": -1.03, "spread": "0.30 eV (33%)"}, "desorption_barrier_of_the_by_product_eV": {"r²SCAN+rVV10": 0.22, "rev-vdW-DF2": 0.19, "optB88-vdW": 0.23, "HSE06-D3(BJ)": 0.23, "ωB97M-V": 0.19, "spread": "0.04 eV (18%)"}, "vibrations": "calculated", "log10_prefactor_per_second_at_400_C": 15.1, "notes_on_the_results": {"doubts": ["Another proposed path, which might be lower, came to nothing in DFT.", "Its saddle is very loose, or another motion's."]}}, "log10_rate_of_the_fastest_reaction_per_site_per_second": {"r²SCAN+rVV10": [4.0, 3.8, 3.6], "rev-vdW-DF2": [3.7, 3.2, 3.0], "optB88-vdW": [4.1, 4.0, 3.8], "HSE06-D3(BJ)": [4.1, 3.9, 3.7], "ωB97M-V": [4.1, 4.0, 3.8], "spread": [0.4, 0.8, 0.8]}}}, "inhibitor_on_the_clean_surfaces": {"Ru(0001)": {"cell": "1.01 nm², 64 atoms before the gas, 3×3 k-points and 510 eV", "whole_molecule": {"held_by": "3 bonds between its C and the face's Ru and 1 bond between its N and the face's Ru", "shortest_distances_Å": {"its C to the face's Ru": 2.15, "its N to the face's Ru": 2.21}, "its_most_stretched_bond": "C–C, by 4%", "bader_charge_of_the_bound_molecule_e": -0.29, "binding_energy_eV": {"r²SCAN+rVV10": -3.48, "rev-vdW-DF2": -3.03, "optB88-vdW": -2.75, "spread": "0.73 eV (21%)"}, "vibrations": "calculated", "desorption": {"log10_prefactor_per_second_at_400_C": 18.7, "log10_rate_constant_per_second": {"r²SCAN+rVV10": [-14.3, -6.9, -2.2], "rev-vdW-DF2": [-10.0, -3.5, 0.5], "optB88-vdW": [-7.2, -1.4, 2.2], "spread": [7.1, 5.5, 4.4]}}}, "fastest_reaction_by_r²SCAN+rVV10_at_400_C": {"equation": "aniline → NHPh* + H*, by N–H scission", "doubts": ["Some of these results are doubtful; see the notes after them."], "sort": "scission of its N–H bond", "lengths_at_its_top_Å": {"N–H, parting": 1.45}, "bader_charge_of_the_gas's_atoms_at_its_end_e": -1.01, "barrier_eV": {"r²SCAN+rVV10": 0.95, "rev-vdW-DF2": 0.91, "optB88-vdW": 0.94, "spread": "0.04 eV (4%)"}, "reaction_energy_eV": {"r²SCAN+rVV10": -3.47, "rev-vdW-DF2": -3.03, "optB88-vdW": -2.73, "spread": "0.74 eV (21%)"}, "vibrations": "calculated and estimated", "log10_prefactor_per_second_at_400_C": 13.4, "notes_on_the_results": {"doubts": ["By r²SCAN+rVV10 at 400 °C its H could return within a second, so its rate holds only if that H is carried off.", "Its reaction energy is that of a lower form of the product, to which no way was calculated."]}}, "log10_rate_of_the_fastest_reaction_per_site_per_second": {"r²SCAN+rVV10": [5.3, 5.3, 5.3], "rev-vdW-DF2": [5.3, 5.3, 5.3], "optB88-vdW": [5.3, 5.3, 5.3], "spread": [0.0, 0.0, 0.0]}, "other_reactions": [{"equation": "aniline → C₆H₆N* + H*, by C–H scission", "r²SCAN+rVV10": {"reaction_energy_eV": -3.14}}]}, "SiO₂": {"cell": "1.45 nm², 101 atoms before the gas, 1×1 k-points and 540 eV", "whole_molecule": {"held_by": "1 hydrogen bond between its N and the face's H", "shortest_distances_Å": {"its N to the face's H": 1.73}, "bader_charge_of_the_bound_molecule_e": 0.11, "binding_energy_eV": {"r²SCAN+rVV10": -1.13, "rev-vdW-DF2": -1.03, "optB88-vdW": -1.3, "HSE06-D3(BJ)": -1.16, "ωB97M-V": -1.17, "spread": "0.27 eV (24%)"}, "vibrations": "calculated", "desorption": {"log10_prefactor_per_second_at_400_C": 17.1, "log10_rate_constant_per_second": {"r²SCAN+rVV10": [7.5, 9.6, 11.0], "rev-vdW-DF2": [8.5, 10.4, 11.6], "optB88-vdW": [5.8, 8.4, 9.9], "HSE06-D3(BJ)": [7.2, 9.4, 10.8], "ωB97M-V": [7.1, 9.4, 10.8], "spread": [2.7, 2.0, 1.7]}}}, "fastest_reaction_by_r²SCAN+rVV10_at_400_C": {"equation": "OH* + aniline → NHPh* + H₂O", "doubts": ["Some of these results are doubtful; see the notes after them."], "sort": "condensation of its N–H with the face's O–H group", "lengths_at_its_top_Å": {"N–H, parting": 1.34, "O–H, parting": 1.34, "Si–N, forming": 1.85, "H–O, forming": 1.18}, "barrier_eV": {"r²SCAN+rVV10": 1.66, "rev-vdW-DF2": 1.54, "optB88-vdW": 1.68, "HSE06-D3(BJ)": 1.67, "ωB97M-V": 1.8, "spread": "0.26 eV (16%)"}, "desorption_barrier_of_the_by_product_eV": {"r²SCAN+rVV10": 0.5, "rev-vdW-DF2": 0.38, "optB88-vdW": 0.46, "HSE06-D3(BJ)": 0.39, "ωB97M-V": 0.47, "spread": "0.12 eV (24%)"}, "vibrations": "calculated", "log10_prefactor_per_second_at_400_C": 11.8, "notes_on_the_results": {"doubts": ["An approximate top stands in for its transition state, so its rate is rough.", "Its top is a saddle that a separate search of ours found, and wasn't converged again here."]}}, "log10_rate_of_the_fastest_reaction_per_site_per_second": {"r²SCAN+rVV10": [-4.9, -3.9, -3.2], "rev-vdW-DF2": [-4.7, -3.7, -3.1], "optB88-vdW": [-3.6, -2.8, -2.3], "HSE06-D3(BJ)": [-4.7, -3.7, -3.1], "ωB97M-V": [-5.9, -4.7, -3.8], "spread": [2.3, 1.9, 1.5]}, "other_reactions": [{"equation": "aniline → NHPh* + H*, by N–H scission, opening one of the face's Si–O bonds", "r²SCAN+rVV10": {"reaction_energy_eV": -0.46}, "notes_on_the_results": {"doubts": ["At 400 °C its product mostly falls back."]}}]}}, "inhibitor_layers": {"Ru(0001)": {"form": "a layer of C₆H₆N from aniline, held by N–Ru and C–Ru bonds (aniline → C₆H₆N* + ½ H₂)", "molecules_in_the_cell": 3, "molecules_per_nm2": 1.9, "height_Å": 2.6, "bonds_to_the_face": {"N–Ru": {"for_each_molecule": 1.0, "mean_Å": 2.14}, "C–Ru": {"for_each_molecule": 4.7, "mean_Å": 2.28}}, "share_of_the_face_hidden_from_above": 0.74, "widest_opening_from_above_Å": 3.6, "widest_opening_with_one_missing_Å": 6.8, "energy_of_adding_the_first_eV": {"r²SCAN+rVV10": -2.85, "rev-vdW-DF2": -2.47, "optB88-vdW": -2.26, "spread": "0.59 eV (21%)"}, "loss_by_NH₃": {"equation": "C₆H₆N* + NH₃ → aniline + NH₂*", "doubts": ["Some of these results are doubtful; see the notes after them."], "top_eV": {"rev-vdW-DF2": -0.57, "optB88-vdW": -0.53}, "note": "In r²SCAN+rVV10 its top is crossed far faster than this, and the rate is set by the escape of what leaves.", "reaction_energy_with_the_by_product_adsorbed_eV": {"rev-vdW-DF2": -0.61, "optB88-vdW": -0.59}, "reaction_energy_with_the_by_product_in_the_gas_eV": {"r²SCAN+rVV10": 2.1, "rev-vdW-DF2": 1.79, "optB88-vdW": 1.59, "spread": "0.51 eV (24%)"}, "vibrations": "calculated", "log10_rate_per_molecule_per_second": {"r²SCAN+rVV10": [-12.9, -8.2, -5.3], "rev-vdW-DF2": [-9.8, -5.9, -3.4], "optB88-vdW": [-7.9, -4.4, -2.2], "spread": [5.0, 3.8, 3.1]}, "notes_on_the_results": {"doubts": ["The layer is crowded, in that its weakest molecule gains 0.5 eV less than a lone one in r²SCAN+rVV10. Any one molecule's loss can relieve that, so a fast loss may only thin the layer."]}}}, "SiO₂": {"form": "a layer of C₆H₆N from aniline, held by N–Si bonds, in place of some of the face's OH (aniline + OH* → C₆H₆N* + H₂O)", "molecules_in_the_cell": 5, "molecules_per_nm2": 3.4, "height_Å": 3.9, "bonds_to_the_face": {"N–Si": {"mean_Å": 1.7}}, "hydrogen_bonds": {"the face's O–H to its N": {"for_each_molecule": 0.2, "mean_Å": 1.78}, "its N–H to the face's O": {"for_each_molecule": 0.2, "mean_Å": 2.17}}, "share_of_the_face_hidden_from_above": 0.81, "widest_opening_from_above_Å": 3.2, "widest_opening_with_one_missing_Å": 4.3, "energy_of_adding_the_first_eV": {"r²SCAN+rVV10": 0.11, "rev-vdW-DF2": 0.12, "optB88-vdW": -0.07, "HSE06-D3(BJ)": -0.05, "ωB97M-V": 0.0, "spread": "0.19 eV (173%)"}, "notes_on_the_results": {"doubts": ["By r²SCAN+rVV10 this form wouldn't be taken up in 100 s at 100 Pa and then stay for a second, between 100 and 300 °C, so the layer may not form.", "At 200 °C, with the inhibitor at 100 Pa and what it gives off at 0.1 Pa, this layer's free energy is about 0.4 eV a cell above that of a layer of 1 molecule, by r²SCAN+rVV10 and a lone molecule's thermal terms. So it would fill only with more of the inhibitor, or less of that gas."]}}}, "precursor_on_a_full_layer": {"Ru(0001)": {"cell": "1.57 nm², with 139 atoms in the slab and its layer, 2×2 k-points and a cutoff of 510 eV", "doubts": ["Some of these results are doubtful; see the notes after them."], "not_searched": ["No further reaction was searched, since in the learned potential the precursor reacts freely with the face itself."], "whole_molecule": {"held_by": "bonding of its Ta to the face's Ru and bonding of its Cl to the face's Ru", "shortest_distances_Å": {"its Ta to the face's Ru": 2.5}, "height_of_its_Ta_above_the_undisturbed_layer's_highest_heavy_atom_Å": 0.0, "bader_charge_of_the_bound_molecule_e": -1.01, "binding_energy_eV": {"r²SCAN+rVV10": -2.68, "rev-vdW-DF2": -2.21, "optB88-vdW": -2.36, "spread": "0.47 eV (18%)"}, "vibrations": "estimated", "desorption": {"log10_prefactor_per_second_at_400_C": 18.0, "log10_rate_constant_per_second": {"r²SCAN+rVV10": [-7.1, -1.5, 2.1], "rev-vdW-DF2": [-2.5, 2.1, 5.0], "optB88-vdW": [-3.9, 1.0, 4.1], "spread": [4.6, 3.6, 2.9]}}}, "fastest_reaction_by_r²SCAN+rVV10_at_400_C": {"equation": "TaCl₅ → TaCl₄* + Cl*", "doubts": ["Some of these results are doubtful; see the notes after them."], "sort": "scission of its Ta–Cl bond", "lengths_at_its_top_Å": {"Ta–Cl, parting": 3.16}, "barrier_eV": {"r²SCAN+rVV10": 0.17, "rev-vdW-DF2": 0.13, "optB88-vdW": 0.11, "spread": "0.06 eV (35%)"}, "top_eV": {"r²SCAN+rVV10": -2.51, "rev-vdW-DF2": -2.08, "optB88-vdW": -2.25, "spread": "0.43 eV (17%)"}, "reaction_energy_eV": {"r²SCAN+rVV10": -2.91, "rev-vdW-DF2": -2.46, "optB88-vdW": -2.74, "spread": "0.45 eV (15%)"}, "vibrations": "from the clean face and estimated", "log10_prefactor_per_second_at_400_C": 13.2, "notes_on_the_results": {"doubts": ["By r²SCAN+rVV10 at 400 °C its product mostly falls back, so its rate rests on the assumed further step, and would be higher if that is quicker.", "Its own way in had a hump, which isn't counted, since in the learned potential another pose gets to the face more easily. No path between the two was searched.", "The search moved inhibitors by up to 4.0 Å across the face, and the energies include that. No barrier to those moves was calculated, so the layer may block more than this shows."]}}, "log10_rate_of_the_fastest_reaction_per_site_per_second": {"r²SCAN+rVV10": [2.1, 1.8, 1.5], "rev-vdW-DF2": [2.4, 2.0, 0.7], "optB88-vdW": [3.5, 2.9, 2.1], "spread": [1.4, 1.1, 1.4]}, "notes_on_the_results": {"doubts": ["The search moved inhibitors by up to 3.2 Å across the face, and the energies include that. No barrier to those moves was calculated, so the layer may block more than this shows."]}}, "SiO₂": "It wasn't calculated, since this layer isn't shown to stay at any of these temperatures, by any of the methods."}, "precursor_on_a_layer_with_one_molecule_missing": {"Ru(0001)": {"cell": "1.57 nm², with 126 atoms in the slab and its layer, 2×2 k-points and a cutoff of 510 eV", "not_searched": ["No further reaction was searched, since in the learned potential the precursor reacts freely with the face itself."], "whole_molecule": {"held_by": "bonding of its Ta to the face's Ru and bonding of its Cl to the face's Ru", "shortest_distances_Å": {"its Cl to the face's Ru": 2.43, "its Ta to the face's Ru": 2.52}, "height_of_its_Ta_above_the_undisturbed_layer's_highest_heavy_atom_Å": 0.0, "bader_charge_of_the_bound_molecule_e": -0.89, "binding_energy_eV": {"r²SCAN+rVV10": -4.21, "rev-vdW-DF2": -3.56, "optB88-vdW": -3.51, "spread": "0.70 eV (17%)"}, "vibrations": "estimated", "desorption": {"log10_prefactor_per_second_at_400_C": 18.0, "log10_rate_constant_per_second": {"r²SCAN+rVV10": [-21.8, -12.9, -7.3], "rev-vdW-DF2": [-15.6, -8.1, -3.3], "optB88-vdW": [-15.1, -7.7, -3.0], "spread": [6.7, 5.2, 4.3]}}}, "fastest_reaction_by_r²SCAN+rVV10_at_400_C": {"equation": "TaCl₅ → TaCl₄* + Cl*", "sort": "scission of its Ta–Cl bond", "lengths_at_its_top_Å": {"Ta–Cl, parting": 2.96}, "barrier_eV": {"r²SCAN+rVV10": 0.36, "rev-vdW-DF2": 0.33, "optB88-vdW": 0.33, "spread": "0.03 eV (8%)"}, "top_eV": {"r²SCAN+rVV10": -3.85, "rev-vdW-DF2": -3.23, "optB88-vdW": -3.19, "spread": "0.66 eV (17%)"}, "reaction_energy_eV": {"r²SCAN+rVV10": -4.76, "rev-vdW-DF2": -4.08, "optB88-vdW": -4.01, "spread": "0.75 eV (16%)"}, "vibrations": "from the clean face and estimated", "log10_prefactor_per_second_at_400_C": 13.2}, "log10_rate_of_the_fastest_reaction_per_site_per_second": {"r²SCAN+rVV10": [4.1, 3.8, 3.4], "rev-vdW-DF2": [4.0, 3.7, 3.2], "optB88-vdW": [4.0, 3.6, 3.2], "spread": [0.1, 0.2, 0.2]}}, "SiO₂": "It wasn't calculated, since this layer isn't shown to stay at any of these temperatures, by any of the methods."}, "comparison": {"about": "These are calculated steps on ideal slabs, and no forecast of whether or where a film grows, even where the methods agree. A rule that we built on such steps called 22 of 50 published cases of selective deposition rightly (44%), where always saying “no selectivity” gets 25. What follows comes from the same states as the rates above. The precursor's uptake is how often an empty site gains it for at least a second. Where the bound molecule stays that long, every collision is assumed to count, less any that a calculated saddle before that state turns back. Otherwise it's the collisions times the chance of its likeliest reaction that leaves its central atom there. It has a range where a product can fall back or carry that atom off, or where the whole molecule, if it ignored its neighbours, would fill most sites but leaves within a second, as the further step that uses that state up takes a second or no time. Where r²SCAN+rVV10 has a by-product leave within that second, its calculated exit is the further step, and gives no range. By our own criterion the inhibitor stays where a lone molecule takes the layer's form within 100 s at 100 Pa, and then can't return to the gas within a second. A form that loses an H to a metal, or an acidic one to a bare metallic nitride's N or a metal's adsorbed O (whose hop to the metal is assumed), stays instead unless it's over 0.2 eV uphill in free energy, with that H adsorbed or gone as H₂ at 0.1 Pa, and always where we lack the H's energy. The layer is then taken to be complete, unless heat removes one of its molecules, or takes one over the top of a scission on a metal (other than a β hydrogen's), within a second, which may only thin it, and the precursor then has no rate. Nor has it where a form that wouldn't last crosses such a top, or loses one of two fragments other than H, sooner than it returns to the gas. Otherwise, where no form stays the surface is taken to be clean, though a few molecules may still break there, and where only another form does, whose layer wasn't calculated, the precursor has no rate. A layer is full by our own cut-off on what a further molecule gains, and a missing molecule's site is as it was before the inhibitor came. Further bonds, cross-links and reactions of a molecule's leftover ligands are left out, and only a few sorts of loss were searched. A form that has given off a by-product is assumed not to return, though on a hydroxylated oxide it might, by taking a neighbouring OH's proton.", "the_inhibitor's_fate": {"Ru(0001)": {"note": "These leave out its decomposition, which has no calculated rate.", "r²SCAN+rVV10": ["stays unless it decomposes", "stays unless it decomposes", "stays unless it decomposes"], "rev-vdW-DF2": ["stays unless it decomposes", "stays unless it decomposes", "stays unless it decomposes"], "optB88-vdW": ["stays unless it decomposes", "stays unless it decomposes", "stays unless it decomposes"]}, "SiO₂": {"r²SCAN+rVV10": ["reacts too slowly to stay", "reacts too slowly to stay", "reacts too slowly to stay"], "rev-vdW-DF2": ["reacts too slowly to stay", "reacts too slowly to stay", "reacts too slowly to stay"], "optB88-vdW": ["reacts too slowly to stay", "reacts too slowly to stay", "reacts too slowly to stay"], "HSE06-D3(BJ)": ["reacts too slowly to stay", "reacts too slowly to stay", "reacts too slowly to stay"], "ωB97M-V": ["reacts too slowly to stay", "reacts too slowly to stay", "reacts too slowly to stay"]}}, "log10_of_the_precursor's_uptake_on_Ru(0001)_over_that_on_SiO₂": {"without the inhibitor": {"r²SCAN+rVV10": [0.0, 0.2, 0.4], "rev-vdW-DF2": [0.4, 0.8, 1.0], "optB88-vdW": [0.0, 0.1, 0.2], "spread": [0.4, 0.7, 0.8]}}, "at_400_C": {"the inhibitor": "By r²SCAN+rVV10, on Ru(0001) the inhibitor stays unless it decomposes, and on SiO₂ it reacts too slowly to stay. On Ru(0001) no rate is given for the layer's loss by heat. On SiO₂ the inhibitor would react in about 10^3.9 s, so a longer dose or a slightly lower barrier would leave some of it. On SiO₂ the inhibitor's own barrier is rough, as its top is no saddle.", "without the inhibitor": "By r²SCAN+rVV10, on Ru(0001) the precursor binds by 4.1 eV and stays, and is assumed to be taken up at every collision, which is an upper limit, as any barrier on its way in is left out. On SiO₂ the precursor is taken up by reacting (O–H* + TaCl₅ → O–TaCl₄* + HCl), at about 10^4 s⁻¹. Its calculated uptake is within tenfold on the two by all 3 methods. It's over 1 s⁻¹ on both by all 3 methods."}}, "run_times": {"about": "Measured hours of all the calculations that this pair draws on, most of which other records share. A card is a GPU.", "programs": ["dft", "dft", "PET-MAD-S 1.6.0", "simple-dftd3 1.7"], "r²SCAN+rVV10": {"core_hours": 1223.95}, "rev-vdW-DF2": {"core_hours": 118.86}, "optB88-vdW": {"core_hours": 122.92}, "HSE06-D3(BJ)": {"core_hours": 7.89, "card_hours": 0.09}, "ωB97M-V": {"core_hours": 19.62, "card_hours": 0.16}, "searches, and other runs": {"core_hours": 370.61, "card_hours": 0.2}}}